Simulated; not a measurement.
{"subject": "Diffusion of one Zr adatom on bare NiSi(010), in the setting Pnma, whose b is the shortest axis", "series": ["Adatoms on bare NiSi(010), in the setting Pnma, whose b is the shortest axis, in which the adatom changes", "Zr adatoms on bare faces of compounds and semiconductors, in which the substrate changes"], "substrate": "The cell has Ni₄₀Si₄₀ and one adatom, in 10.18 × 11.09 Å at 90°, and is 22.1 Å high. The slab was cut from the bulk crystal, with 5 atomic layers. The lowest 2 are held at the bulk's places. Its lattice constants are r²SCAN+rVV10's. This five-layer slab takes a (1×2) distortion of up to 0.5 Å, which is calculated and not a measured one, and an adsorbate can change it. So a structure in which the slab's atoms have moved far can count some of that gain as binding. The clean slab was relaxed in each semilocal method, also from one random shake, which found nothing lower by over 0.02 eV.", "method": {"r²SCAN+rVV10": "Plane-wave PAW in the DFT code, with a cutoff of 510 eV (the middle of a smooth one), 3 × 3 k-points centred on Γ, Gaussian smearing of 0.15 eV extrapolated to zero, and a dipole correction. Spin is collinear, with a free moment. Each site and saddle is converged to 0.03 eV/Å on DFT's own forces, and each saddle's DFT curvature along its path is negative or nearly zero, unless a doubt says otherwise. Forces had an SCF tolerance of 1e-6 eV an atom, which is looser than the default. Each energy had the default, and the program's search for lower electronic states.", "rev-vdW-DF2": "Converged in the same way in the same cell, with a cutoff of 420 eV. r²SCAN+rVV10's points didn't give its barriers, so it had a search of its own, from those paths.", "RPBE": "Converged in the same way in the same cell, with a cutoff of 420 eV. r²SCAN+rVV10's points didn't give its barriers, so it had a search of its own, from those paths.", "search": "The learned potential PET-OMat-S v1.0.0 and then PET-MAD-S v1.6.0, corrected to this case's 46 r²SCAN+rVV10 points, proposed the structures. From 25 unlike places it found 5 sites and traced 15 paths between sites. Exchange with the surface's atoms isn't covered. Every energy here is DFT's, but which sites a saddle joins, and the stability of each point in other directions, rest on that corrected potential.", "left_out": "The energies have no zero-point or thermal part, and no spin–orbit coupling. The cell is neutral, and the surface has no defects but those named."}, "known_errors": ["Against 87 measured barriers on flat faces, mostly of metals, r²SCAN+rVV10's median error is 26% (0.08 eV), more often too high than too low, which misses our mark of 20%. Between cases that share an adatom or a substrate and differ by over 0.1 eV, it has the right order in 169 of 186 pairs, with a mean error of 47% of the mean difference. The measurements have errors too, and those of different laboratories sometimes differ severalfold. Only 9 of them aren't on metals (Ge(001), Si(001), TiO2(110), graphene), and there the median error is 31% (0.09 eV), or 26% in PBEsol.", "Against 26 measured adsorption energies of metal atoms, nearly all on metals, r²SCAN+rVV10's median error is 26% (0.53 eV; always guessing the measured median gives 15%), and it binds too strongly in 21. That misses our mark of 10%.", "A harder search from other starts, begun on another potential, was made for 19 random cases of this sort (4 slower ones, on the less symmetric faces above all, had not ended, and may do worse). It changed 1 of 18 barriers by over 0.03 eV (+0.12 eV), and 3 more had a value in only one of the searches. Rearranged structures are only met by chance, and it met one over 0.1 eV below the usual search's lowest in 4 of those cases. In one its lowest site was 0.1 eV (3%) lower.", "Thicker or wider slabs of this sort weren't tried with an adatom."], "meanings": "An adsorption energy is from the clean slab and the free atom, and is negative where the atom binds. A barrier for hopping is the highest saddle on the lowest route that was found from the adatom's lowest site to a copy of it, less that site's energy. A structure counts as rearranged, and not as a site, if an atom of the slab has left its place, or if the adatom lies over 2 Å below where it would touch the slab from above (by covalent radii).", "doubts": ["Some of these results are doubtful; see the notes after them."], "energies_eV": {"barrier for hopping, in the easiest direction": {"r²SCAN+rVV10": 1.79, "rev-vdW-DF2": 1.69, "RPBE": 1.654}, "adsorption energy": {"r²SCAN+rVV10": -6.828, "rev-vdW-DF2": -7.035, "RPBE": -6.384}, "adsorption energy in the rearranged structure": {"r²SCAN+rVV10": -7.192}}, "agreement_between_methods": ["The barrier for hopping spans 0.136 eV among these 3 methods, or 8% of their mean size.", "The adsorption energy spans 0.651 eV among these 3 methods, or 10% of their mean size.", "The separate search in rev-vdW-DF2 found the directions unlike, with a barrier of 1.783 eV in any but the easiest.", "They agree on the sign of each energy that more than one of them gives."], "routes_in_r²SCAN+rVV10": {"barrier for hopping, in the easiest direction": "Routes of this height span the whole plane. On the corrected potential one of them has 4 moves, of 0.6, 2.8, 0.6 and 2.8 Å, and advances by (-5.1, 0.0) Å."}, "sites_and_saddles_in_r²SCAN+rVV10": {"lowest site": {"nearest_neighbours_A": "1 Ni at 2.52, 1 Si at 2.58, 1 Si at 2.59, 1 Si at 2.81, 1 Si at 2.88, 1 Ni at 2.92", "height_over_the_clean_slab's_outermost_atom_A": 1.12, "most_displaced_atom_of_the_slab": "Si, by 0.24 Å", "adatom's_Bader_charge_e": 1.42, "adatom's_Hirshfeld_moment_muB": 0.0, "change_in_the_work_function_eV": -0.68, "atoms_around_the_adatom_A": "Zr 0.00 0.00 0.00; Ni 1.12 1.96 -1.13; Si 0.34 -2.36 -0.99; Si -2.39 0.34 -0.94; Si -0.42 1.00 -2.59; Si 2.71 0.37 -0.91; Ni 1.22 -0.65 -2.58; Ni -1.30 -1.23 -2.47; Ni -1.38 2.60 -1.17; Ni -1.44 -3.74 -1.16"}, "saddle of the hop": {"energy_over_the_lowest_site_eV": 1.79, "nearest_neighbours_A": "1 Si at 2.45, 1 Si at 2.52, 1 Ni at 2.91, 1 Ni at 2.93", "height_over_the_clean_slab's_outermost_atom_A": 1.5, "most_displaced_atom_of_the_slab": "Si, by 0.27 Å", "adatom's_Bader_charge_e": 1.16, "adatom's_Hirshfeld_moment_muB": 0.34, "cell's_moment_muB": 0.38, "change_in_the_work_function_eV": -0.99, "adatom's_rough_share_of_the_motion_along_the_path": 0.92, "atoms_around_the_adatom_A": "Zr 0.00 0.00 0.00; Si 1.51 -1.28 -1.44; Si -1.38 1.51 -1.47; Ni -0.39 -2.49 -1.47; Ni -0.29 -0.16 -2.91; Si 0.58 2.05 -2.95; Ni 2.24 0.45 -2.92; Ni 2.09 2.89 -1.52; Si -1.92 -1.77 -2.97; Ni -0.41 3.66 -1.62; Ni -2.88 0.45 -2.95; Si -3.77 -1.13 -1.44"}, "other site 1": {"energy_over_the_lowest_site_eV": 0.002, "nearest_neighbours_A": "1 Si at 2.61, 1 Ni at 2.64, 1 Si at 2.64, 1 Si at 2.68, 1 Si at 2.69, 1 Ni at 2.88, 1 Ni at 2.93, 1 Ni at 3.10", "height_over_the_clean_slab's_outermost_atom_A": 1.02, "most_displaced_atom_of_the_slab": "Ni, by 0.68 Å", "adatom's_Bader_charge_e": 1.42, "adatom's_Hirshfeld_moment_muB": 0.0, "change_in_the_work_function_eV": -0.61, "atoms_around_the_adatom_A": "Zr 0.00 0.00 0.00; Si -2.45 0.11 -0.89; Ni 1.03 2.27 -0.88; Si 0.25 -2.48 -0.88; Si 2.51 0.34 -0.87; Si -0.38 0.89 -2.51; Ni 1.14 -0.87 -2.50; Ni -1.46 2.32 -1.05; Ni -1.37 -1.41 -2.40"}, "other site 2": {"energy_over_the_lowest_site_eV": 0.076, "nearest_neighbours_A": "1 Ni at 2.55, 1 Si at 2.61, 1 Si at 2.66, 1 Si at 2.68, 1 Ni at 2.75, 1 Ni at 2.84", "height_over_the_clean_slab's_outermost_atom_A": 1.0, "most_displaced_atom_of_the_slab": "Si, by 1.03 Å, with its neighbours 1 Ni at 2.29, 1 Ni at 2.35, 1 Si at 2.37, 1 Ni at 2.57, 1 Zr at 2.61 Å", "adatom's_Bader_charge_e": 1.45, "adatom's_Hirshfeld_moment_muB": 0.0, "change_in_the_work_function_eV": -0.54, "atoms_around_the_adatom_A": "Zr 0.00 0.00 0.00; Ni 1.72 -1.59 -1.01; Si -2.45 0.74 -0.54; Si 0.91 2.36 -0.83; Si 0.11 -0.87 -2.53; Ni -0.69 -2.46 -1.01; Ni -0.76 1.37 -2.36; Ni 1.77 0.75 -2.44; Si 3.41 -0.17 -0.92; Ni -3.22 -1.41 -1.07; Ni -0.87 3.74 -1.04; Si 1.09 -3.83 -0.97"}, "rearranged structure": {"energy_over_the_lowest_site_eV": -0.364, "nearest_neighbours_A": "1 Ni at 2.68, 2 Si at 2.72, 1 Ni at 2.74, 1 Si at 2.75, 1 Si at 2.85, 1 Ni at 2.89, 1 Si at 2.93, 1 Ni at 2.94", "height_over_the_clean_slab's_outermost_atom_A": 0.43, "most_displaced_atom_of_the_slab": "Ni, by 3.58 Å, with its neighbours 1 Si at 2.21, 1 Si at 2.25, 1 Si at 2.33, 1 Ni at 2.39, 1 Ni at 2.50, 1 Ni at 2.54, 1 Ni at 2.66, 1 Zr at 2.74 Å", "adatom's_Bader_charge_e": 1.56, "adatom's_Hirshfeld_moment_muB": 0.0, "change_in_the_work_function_eV": -0.16, "atoms_around_the_adatom_A": "Zr 0.00 0.00 0.00; Ni 0.02 -1.58 -2.16; Si -0.85 2.55 -0.43; Si -1.65 -0.08 -2.16; Ni 1.09 -2.51 -0.10; Si 0.96 1.74 -1.90; Si 2.68 -0.95 0.16; Ni -2.59 1.16 -0.56; Si -1.11 -2.71 -0.22; Ni 2.65 1.17 -0.49; Si -3.13 -0.98 -0.32; Ni 0.01 0.53 -3.69; Ni -2.49 -2.28 -2.15; Ni 2.69 -2.22 -2.05; Si 3.53 -0.08 -2.10; Si 1.68 -1.00 -3.72"}}, "in_the_other_searches": {"rev-vdW-DF2": {"lowest site": {"nearest_neighbours_A": "1 Ni at 2.60, 1 Si at 2.61, 1 Si at 2.62, 1 Si at 2.71, 1 Si at 2.72, 1 Ni at 2.87, 1 Ni at 2.90, 1 Ni at 3.11", "size_of_the_adatom's_moment_muB": 0.0}, "saddle of the easiest hop": {"nearest_neighbours_A": "1 Si at 2.46, 1 Si at 2.52, 1 Ni at 2.84, 1 Ni at 2.98", "size_of_the_adatom's_moment_muB": 0.0}}, "RPBE": {"lowest site": {"nearest_neighbours_A": "1 Si at 2.62, 1 Ni at 2.63, 1 Si at 2.64, 1 Si at 2.71, 1 Si at 2.74, 1 Ni at 2.91, 1 Ni at 2.97, 1 Ni at 3.14", "size_of_the_adatom's_moment_muB": 0.0}, "saddle of the easiest hop": {"nearest_neighbours_A": "1 Si at 2.47, 1 Si at 2.53, 1 Ni at 2.91, 1 Ni at 2.96", "size_of_the_adatom's_moment_muB": 0.0}}}, "clean_surface": {"work_function_eV": {"r²SCAN+rVV10": 4.83, "rev-vdW-DF2": 4.97, "RPBE": 4.65}, "top_layer's_d_band_centre_from_the_Fermi_level_eV": {"r²SCAN+rVV10": {"Ni": -1.93}}}, "free_atom": {"moment_muB": {"r²SCAN+rVV10": 4.0, "rev-vdW-DF2": 2.0, "RPBE": 2.0}, "note": "Each is that method's lowest state, while the real atom has 2 unpaired electrons (by ASE's table)."}, "notes_on_the_results": {"doubts": ["The search met a structure in which the atom has gone beneath the surface, or displaced or reacted with its atoms, and which is 0.36 eV lower in r²SCAN+rVV10, 0.32 eV lower in rev-vdW-DF2 and 0.14 eV lower in RPBE. So any barriers are those of a metastable adatom, and the barrier to that structure, which wasn't calculated, may be lower.", "In RPBE a path between sites that is lower than the hop leads down into a rearranged structure, on the corrected potential. It wasn't counted as a hop, so the atom may well sink or react before it hops, and no rates are given.", "At the other site 2 an atom far from the adatom has moved by 0.7 Å, so its energy probably depends on the cell's size."]}, "run_times": ["r²SCAN+rVV10 relaxation of a clean slab (80 atoms): 416 s on 16 vCPUs (AMD EPYC).", "search for sites and paths on the learned potential PET-OMat-S v1.0.0 (81 atoms): 427 s on 8 vCPUs (Intel Xeon).", "r²SCAN+rVV10 single points that steer the search in the DFT code, 13 runs (81 atoms): 13 to 30 s each on one H100.", "search for sites and paths on the learned potential PET-MAD-S v1.6.0, corrected to the DFT points so far, 9 runs (81 atoms): 297 to 3,233 s each on 8 vCPUs (AMD EPYC, Intel Xeon).", "r²SCAN+rVV10 points that settle a minimum, and its search for lower states, in the DFT code, 7 runs (81 atoms): 40 to 47 s each on one H100.", "r²SCAN+rVV10 points that settle a saddle, and its search for lower states, in the DFT code, 2 runs (81 atoms): 55 to 64 s each on one H100.", "r²SCAN+rVV10 single point of a clean slab, with the search for lower states, in the DFT code (80 atoms): 361 s on 16 vCPUs (AMD EPYC).", "r²SCAN+rVV10 states of a free atom in the DFT code (1 atoms): 112 s on 8 vCPUs (AMD EPYC).", "r²SCAN+rVV10 single points for the adatom's vibrations in the DFT code, 3 runs (81 atoms): 26 to 62 s each on one H100.", "rev-vdW-DF2 relaxation of a clean slab, 2 runs (80 atoms): 69 to 359 s each on 16 vCPUs (AMD EPYC).", "rev-vdW-DF2 single point of a clean slab, with the search for lower states, in the DFT code (80 atoms): 268 s on 16 vCPUs (AMD EPYC).", "rev-vdW-DF2 states of a free atom in the DFT code (1 atoms): 60 s on 8 vCPUs (AMD EPYC).", "rev-vdW-DF2 points that settle a saddle, and its search for lower states, in the DFT code, 3 runs (81 atoms): 39 to 41 s each on one H100.", "rev-vdW-DF2 points that settle a minimum, and its search for lower states, in the DFT code, 7 runs (81 atoms): 29 to 44 s each on one H100.", "rev-vdW-DF2 single points that steer the search in the DFT code, 6 runs (81 atoms): 12 to 22 s each on one H100.", "search for sites and paths on the learned potential PET-MAD-S v1.6.0, corrected to the DFT points so far, 3 runs (81 atoms): 296 to 1,194 s each on 16 vCPUs (AMD EPYC, Intel Xeon).", "RPBE relaxation of a clean slab, 2 runs (80 atoms): 72 to 284 s each on 16 vCPUs (AMD EPYC).", "RPBE single point of a clean slab, with the search for lower states, in the DFT code (80 atoms): 242 s on 16 vCPUs (AMD EPYC).", "RPBE states of a free atom in the DFT code (1 atoms): 22 s on 8 vCPUs (AMD EPYC).", "RPBE points that settle a saddle, and its search for lower states, in the DFT code, 2 runs (81 atoms): 38 to 41 s each on one H100.", "RPBE points that settle a minimum, and its search for lower states, in the DFT code, 6 runs (81 atoms): 31 to 54 s each on one H100.", "RPBE single points that steer the search in the DFT code, 5 runs (81 atoms): 11 to 21 s each on one H100."]}